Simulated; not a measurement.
{"subject": "A step of wet etching: the Si–O bond of Si(CH₃)(OH)₂–OSi(OH)₃, attacked in water by HF with HCl, with 3 further water molecules", "context": "The cluster is a free molecule that stands for one site of a low-k organosilicate, with no lattice to hold it. The etchant is met in HF–HCl cleans. Clusters and etchants are crossed systematically, so this needn't be a workable etch, and one step's rate isn't a film's etch rate.", "cluster_smiles": "C[Si:1](O)(O)[O:2][Si](O)(O)O", "etchant_smiles": "[FH:3].Cl", "numbered_atoms": "1 is the centre, 2 leaves it, and 3 or an atom like it attacks. Protons on N, O, S and halogens are free to move, so the names are of the starting forms.", "total_charge": 0, "method": {"search": "A learned potential (OrbMol-v2), with a correction for the solvent that we fitted to DFT, searched at random for the complexes, intermediates and saddles, with protons passing directly or by way of the other molecules. It kept only paths on which the named etchant breaks the named bond, though a water may bind the centre too, and which leave the cluster's other bonds whole. So an attack by another of the molecules, on another bond or on a capping group may be faster. Most of that search ran on a quicker network that we taught to copy the potential, which then refined the lowest. All structures are closed shells, so no path by way of radicals, or of the solid's own electrons and holes, was searched.", "structures_and_vibrations": "B3LYP-D4 in PySCF, in a C-PCM continuum of water with SMD's radii (but at least 2 Å for metals), then converged the lowest candidates, followed each saddle downhill to both its ends by relaxations in short steps, and gave the vibrations, by differences of its forces. Its basis is def2-SVP on H to F, and def2-TZVP on heavier atoms without the main groups' f functions, with diffuse functions on N, chalcogens and halogens. Every structure, vibration and energy here is from DFT or beyond. ", "energies": "Final energies are single points by PySCF, in the def2-TZVPD basis with density fitting, in SMD's continuum of water at 25 °C, with SMD18's radii for Br and I and at least 2 Å for each metal. Elements past Kr have def2's scalar-relativistic core potentials, and there is no other relativity, no spin–orbit coupling and no counterpoise correction. The second continuum is C-PCM, with 1.2 times the van der Waals radii (1.32 Å for H, and at least 2.4 Å for metals) and no surface tensions. The values in a vacuum are on the same structures. There most ions with two or more negative charges don't bind their last electrons, which only the basis holds in. CCSD(T) is a composite estimate of its basis limit in a vacuum, with ωB97M-V's solvation energy added: Hartree–Fock in quadruple zeta, MP2's correlation extrapolated from triple and quadruple zeta (both by PySCF), and Psi4's DLPNO-CCSD(T) less its local MP2 in triple zeta, with its normal cut-offs, but for a tight one on pairs and looser ones on triples. The bases are jun-cc-pV(n+d)Z for H, B to F and Al to Cl, cc-pwCVnZ for the d block, and aug-cc-pwCVnZ less its highest diffuse shell for the heavier p block, with core potentials from Cu on. The d block's outer cores and the heavier p block's d shells are correlated, and other cores are frozen. On 14 small reactions of ours, the local approximation was 0.014 eV (0.6% of their mean size) from canonical CCSD(T) on average, and at most 0.04 eV (3%), and bound every complex a little too weakly.", "charges_and_bond_orders": "Charges, Wiberg's bond orders (both in intrinsic atomic orbitals) and frontier levels are ωB97M-V's in SMD. Atoms are numbered by their lines in that point's own structure, and angles are in degrees.", "free_energies": "A free energy adds to each method's energy the zero-point and thermal terms of a rigid rotor and harmonic oscillator, with Grimme's free-rotor entropy for soft modes, at 1 mol/L. Each state is the lowest arrangement that was found for it, with no symmetry number or entropy of conformers, so values are for one bond. Changes of conformer and of hydrogen bonds, the moves of protons away from an intermediate's centre or within the reactants' and products' complexes, and a metal's uptake of water are all taken to be fast.", "barriers_and_rates": "The barrier is the largest rise in free energy along the path, from the separate reactants, their complex, or any intermediate that is reached before that rise's top. B3LYP-D4, with estimated thermal terms, judges which minima off the path are so reached. But where such a minimum seemed deep enough to raise the barrier, and its way in lay within about 30 kJ/mol of that top, ωB97M-V at 25 °C settles it for all methods. Every method's barrier is along the path that is lowest by ωB97M-V, which needn't be its own lowest. Rates are Eyring's, with no tunnelling or recrossing. The continuum is that of pure water at 25 °C at every temperature, which is a rough stand-in for a hot or concentrated bath, and its own entropy is counted in the energy. Bringing molecules together costs a gas's entropy here, so a barrier from the separate reactants probably grows too fast with temperature, by roughly 15 kJ/mol in 100 K, and these rates give no reliable activation energy."}, "known_errors": "These calculations missed their check against measurements, in every method. On 31 measured rates of molecules in water, ωB97M-V's barriers are 13 kJ/mol (17%) off on average, which is over a hundredfold in rate. It orders 49 of 53 clearly different pairs of molecules' rates rightly, but its differences are about as far off as the measured ones are large. Against 19 etch rates of Si, Ge and their compounds, each taken as one site's barrier, it's 27 kJ/mol (30%) off, and orders only 16 of 21 clear pairs rightly, so it doesn't predict selectivities. Its 22 activation energies are 30 kJ/mol (51%) too low on average. No molecule tested an oxidation, fluoride's attack on Si, or any bond of Si or Ge but Si–O, and nothing tested HfO₂, ZrO₂, a low-k film or any III–V compound but AlN. For Si–O bonds, ωB97M-V's barriers are 13 kJ/mol (19%) too high on average for four methylsiloxanes with H₃O⁺ and OH⁻, but 30 (30%) too low against six etch rates of silica. In our own tests, three new searches in place of the one, with an earlier and less thorough way of following them up, moved 102 barriers by 4 kJ/mol (6%) on average, 13 of them by over 10, and by at most 26. Converging and vibrating the structures again in a triple-zeta basis on every atom moved 21 smaller cases' barriers by 1.2 kJ/mol (1.4%) on average, and by at most 4. The forces leave out the grid's response. Adding it, on a finer grid, moved 34 structures' free energies by 0.3 kJ/mol on average (0.4% of a typical barrier), and by at most 3.", "separate_reactants": {"about": "The zero of every level is the cluster alone at 1 mol/L, and the etchant together with its waters at 1 mol/L, each in the continuum. That leaves out the coming together of Cl⁻, H₃O⁺ and HF from a dilute bath, whose free energy is +45 kJ/mol by ωB97M-V at 1 mol/L, from three waters round each.", "cluster": {"centre": "Si2", "centre's_charge": 1.86, "centre's_neighbours": [{"atoms": "Si2–O5", "group": "O(Si), which leaves", "length_ang": 1.644, "bond_order": 0.7, "charge": -1.02, "hydrogen_bonds_accepted": 0}, {"atoms": "Si2–C1", "group": "CH₃", "length_ang": 1.836, "bond_order": 0.81, "charge": -0.94, "angle_from_the_leaving_atom": 112}, {"atoms": "Si2–O3", "group": "OH", "length_ang": 1.657, "bond_order": 0.72, "charge": -0.9, "hydrogen_bonds_accepted": 1, "angle_from_the_leaving_atom": 102}, {"atoms": "Si2–O4", "group": "OH", "length_ang": 1.644, "bond_order": 0.77, "charge": -0.91, "hydrogen_bonds_accepted": 0, "angle_from_the_leaving_atom": 110}], "highest_filled_eV": -11.26, "lowest_empty_eV": 0.559}, "etchant_with_its_waters": {"molecules": "Cl⁻ + HF + H₃O⁺ + 2 H₂O", "highest_filled_eV": -9.801, "imaginary_modes_counted_as_real_per_cm": ["38i"]}}, "mechanism": "associative: the centre takes a new group, and the bond breaks afterwards", "lowest_path_found": [{"point": "the reactants' complex", "molecules": "Si₂CH₈O₆ + HF + Cl⁻ + H₃O⁺ + 2 H₂O", "free_energy_at_25_C_kJ_per_mol": {"ωB97M-V": 9.7, "PBE0-D3(BJ)": 4.2, "r²SCAN-D4": 4.6, "LC-ωPBE-D3(BJ)": 13.2, "ωB97M-V in C-PCM": 9.4}, "energy_without_thermal_terms_by_ωB97M-V_kJ_per_mol": -71.5, "centre": "Si2", "centre's_charge": 1.85, "centre's_neighbours": [{"atoms": "Si2–O5", "group": "O(Si), which leaves", "length_ang": 1.644, "bond_order": 0.7, "charge": -1.02, "hydrogen_bonds_accepted": 0}, {"atoms": "Si2–C1", "group": "CH₃", "length_ang": 1.834, "bond_order": 0.83, "charge": -0.93, "angle_from_the_leaving_atom": 110}, {"atoms": "Si2–O3", "group": "OH", "length_ang": 1.637, "bond_order": 0.79, "charge": -0.92, "hydrogen_bonds_accepted": 0, "angle_from_the_leaving_atom": 110}, {"atoms": "Si2–O4", "group": "OH", "length_ang": 1.666, "bond_order": 0.69, "charge": -0.87, "hydrogen_bonds_accepted": 1, "angle_from_the_leaving_atom": 107}]}, {"point": "saddle 1", "what": "Between the two ends of its descents, Si2–F10 forms, H18 moves from O13 to O3 and H29 moves from F10 to O14.", "unstable_mode_per_cm": "239i", "that_mode_mostly_changes": ["Si2–F10", "F10–H29", "O14–H29"], "free_energy_at_25_C_kJ_per_mol": {"ωB97M-V": 42.3, "PBE0-D3(BJ)": 45.8, "r²SCAN-D4": 41.0, "LC-ωPBE-D3(BJ)": 48.5, "ωB97M-V in C-PCM": 41.0}, "energy_without_thermal_terms_by_ωB97M-V_kJ_per_mol": -32.1, "centre": "Si2", "centre's_charge": 1.82, "centre's_neighbours": [{"atoms": "Si2–O5", "group": "O(Si), which leaves", "length_ang": 1.632, "bond_order": 0.72, "charge": -1.01, "hydrogen_bonds_accepted": 0}, {"atoms": "Si2–C1", "group": "CH₃", "length_ang": 1.842, "bond_order": 0.83, "charge": -0.92, "angle_from_the_leaving_atom": 116}, {"atoms": "Si2–O3", "group": "OH₂", "length_ang": 1.796, "bond_order": 0.49, "charge": -0.71, "hydrogen_bonds_accepted": 0, "angle_from_the_leaving_atom": 98}, {"atoms": "Si2–O4", "group": "OH", "length_ang": 1.643, "bond_order": 0.78, "charge": -0.9, "hydrogen_bonds_accepted": 0, "angle_from_the_leaving_atom": 117}, {"atoms": "Si2–F10", "group": "F", "length_ang": 2.195, "bond_order": 0.2, "charge": -0.57, "hydrogen_bonds_accepted": 1, "angle_from_the_leaving_atom": 85}], "other_changing_bonds": [{"atoms": "O3–H18", "length_ang": 1.043, "bond_order": 0.62}, {"atoms": "F10–H29", "length_ang": 1.166, "bond_order": 0.38}, {"atoms": "O13–H18", "length_ang": 1.486, "bond_order": 0.21}, {"atoms": "O14–H29", "length_ang": 1.184, "bond_order": 0.44}]}, {"point": "intermediate 1", "what": "an adduct", "molecules": "Si₂CH₉O₆F + Cl⁻ + H₃O⁺ + 2 H₂O", "free_energy_at_25_C_kJ_per_mol": {"ωB97M-V": 31.2, "PBE0-D3(BJ)": 37.7, "r²SCAN-D4": 33.3, "LC-ωPBE-D3(BJ)": 38.7, "ωB97M-V in C-PCM": 30.9}, "energy_without_thermal_terms_by_ωB97M-V_kJ_per_mol": -52.0, "centre": "Si2", "centre's_charge": 1.83, "centre's_neighbours": [{"atoms": "Si2–O5", "group": "O(Si), which leaves", "length_ang": 1.647, "bond_order": 0.68, "charge": -1.01, "hydrogen_bonds_accepted": 0}, {"atoms": "Si2–C1", "group": "CH₃", "length_ang": 1.856, "bond_order": 0.8, "charge": -0.93, "angle_from_the_leaving_atom": 118}, {"atoms": "Si2–O3", "group": "OH₂", "length_ang": 2.002, "bond_order": 0.33, "charge": -0.71, "hydrogen_bonds_accepted": 0, "angle_from_the_leaving_atom": 85}, {"atoms": "Si2–O4", "group": "OH", "length_ang": 1.662, "bond_order": 0.75, "charge": -0.91, "hydrogen_bonds_accepted": 0, "angle_from_the_leaving_atom": 118}, {"atoms": "Si2–F10", "group": "F", "length_ang": 1.748, "bond_order": 0.46, "charge": -0.6, "hydrogen_bonds_accepted": 1, "angle_from_the_leaving_atom": 93}]}, {"point": "saddle 2", "what": "Between the two ends of its descents, H24 moves from O13 to O5.", "unstable_mode_per_cm": "192i", "that_mode_mostly_changes": ["O5–H24", "O13–H24"], "free_energy_at_25_C_kJ_per_mol": {"ωB97M-V": 40.6, "PBE0-D3(BJ)": 47.1, "r²SCAN-D4": 39.9, "LC-ωPBE-D3(BJ)": 45.8, "ωB97M-V in C-PCM": 42.8}, "energy_without_thermal_terms_by_ωB97M-V_kJ_per_mol": -31.6, "centre": "Si2", "centre's_charge": 1.84, "centre's_neighbours": [{"atoms": "Si2–O5", "group": "O(Si), which leaves", "length_ang": 1.839, "bond_order": 0.45, "charge": -0.96, "hydrogen_bonds_accepted": 1}, {"atoms": "Si2–C1", "group": "CH₃", "length_ang": 1.86, "bond_order": 0.79, "charge": -0.93, "angle_from_the_leaving_atom": 93}, {"atoms": "Si2–O3", "group": "OH", "length_ang": 1.671, "bond_order": 0.73, "charge": -0.88, "hydrogen_bonds_accepted": 0, "angle_from_the_leaving_atom": 88}, {"atoms": "Si2–O4", "group": "OH₂", "length_ang": 1.759, "bond_order": 0.54, "charge": -0.7, "hydrogen_bonds_accepted": 0, "angle_from_the_leaving_atom": 85}, {"atoms": "Si2–F10", "group": "F", "length_ang": 1.71, "bond_order": 0.51, "charge": -0.65, "hydrogen_bonds_accepted": 0, "angle_from_the_leaving_atom": 170}], "other_changing_bonds": [{"atoms": "O5–H24", "length_ang": 1.305, "bond_order": 0.32}, {"atoms": "O13–H24", "length_ang": 1.132, "bond_order": 0.5}], "other_imaginary_modes_counted_as_real_per_cm": ["20i"]}, {"point": "intermediate 2", "what": "an adduct", "molecules": "Si₂CH₁₀O₆F⁺ + Cl⁻ + 3 H₂O", "free_energy_at_25_C_kJ_per_mol": {"ωB97M-V": 34.9, "PBE0-D3(BJ)": 44.1, "r²SCAN-D4": 38.3, "LC-ωPBE-D3(BJ)": 42.3, "ωB97M-V in C-PCM": 32.3}, "energy_without_thermal_terms_by_ωB97M-V_kJ_per_mol": -41.2, "centre": "Si2", "centre's_charge": 1.85, "centre's_neighbours": [{"atoms": "Si2–O5", "group": "OH(Si), which leaves", "length_ang": 1.954, "bond_order": 0.35, "charge": -0.87, "hydrogen_bonds_accepted": 0}, {"atoms": "Si2–C1", "group": "CH₃", "length_ang": 1.852, "bond_order": 0.81, "charge": -0.93, "angle_from_the_leaving_atom": 90}, {"atoms": "Si2–O3", "group": "OH", "length_ang": 1.659, "bond_order": 0.74, "charge": -0.88, "hydrogen_bonds_accepted": 0, "angle_from_the_leaving_atom": 84}, {"atoms": "Si2–O4", "group": "OH₂", "length_ang": 1.739, "bond_order": 0.56, "charge": -0.71, "hydrogen_bonds_accepted": 0, "angle_from_the_leaving_atom": 83}, {"atoms": "Si2–F10", "group": "F", "length_ang": 1.683, "bond_order": 0.54, "charge": -0.63, "hydrogen_bonds_accepted": 0, "angle_from_the_leaving_atom": 171}], "imaginary_modes_counted_as_real_per_cm": ["52i"]}, {"point": "saddle 3", "what": "Between the two ends of its descents, Si2–O5 breaks and H25 moves from O4 to O14.", "unstable_mode_per_cm": "459i", "that_mode_mostly_changes": ["O4–H25", "O14–H25"], "free_energy_at_25_C_kJ_per_mol": {"ωB97M-V": 34.0, "PBE0-D3(BJ)": 40.8, "r²SCAN-D4": 33.8, "LC-ωPBE-D3(BJ)": 39.8, "ωB97M-V in C-PCM": 29.6}, "energy_without_thermal_terms_by_ωB97M-V_kJ_per_mol": -34.3, "note": "By ωB97M-V, with the thermal terms, it lies under a neighbouring minimum, and so is no barrier from that side.", "centre": "Si2", "centre's_charge": 1.85, "centre's_neighbours": [{"atoms": "Si2–O5", "group": "OH(Si), which leaves", "length_ang": 2.007, "bond_order": 0.31, "charge": -0.87, "hydrogen_bonds_accepted": 0}, {"atoms": "Si2–C1", "group": "CH₃", "length_ang": 1.853, "bond_order": 0.81, "charge": -0.93, "angle_from_the_leaving_atom": 91}, {"atoms": "Si2–O3", "group": "OH", "length_ang": 1.667, "bond_order": 0.72, "charge": -0.89, "hydrogen_bonds_accepted": 0, "angle_from_the_leaving_atom": 81}, {"atoms": "Si2–O4", "group": "OH", "length_ang": 1.702, "bond_order": 0.63, "charge": -0.79, "hydrogen_bonds_accepted": 1, "angle_from_the_leaving_atom": 84}, {"atoms": "Si2–F10", "group": "F", "length_ang": 1.687, "bond_order": 0.53, "charge": -0.64, "hydrogen_bonds_accepted": 0, "angle_from_the_leaving_atom": 172}], "other_changing_bonds": [{"atoms": "O4–H25", "length_ang": 1.225, "bond_order": 0.39}, {"atoms": "O14–H25", "length_ang": 1.19, "bond_order": 0.44}]}, {"point": "the products' complex", "molecules": "SiCH₅O₂F + SiH₄O₄ + Cl⁻ + H₃O⁺ + 2 H₂O", "free_energy_at_25_C_kJ_per_mol": {"ωB97M-V": -2.6, "PBE0-D3(BJ)": -6.3, "r²SCAN-D4": -6.2, "LC-ωPBE-D3(BJ)": 3.4, "ωB97M-V in C-PCM": -2.4}, "energy_without_thermal_terms_by_ωB97M-V_kJ_per_mol": -81.0, "centre": "Si2", "centre's_charge": 1.92, "centre's_neighbours": [{"atoms": "Si2–O5", "group": "OH(Si), which leaves", "length_ang": 4.594, "bond_order": 0, "charge": -0.94, "hydrogen_bonds_accepted": 0}, {"atoms": "Si2–C1", "group": "CH₃", "length_ang": 1.829, "bond_order": 0.82, "charge": -0.95}, {"atoms": "Si2–O3", "group": "OH", "length_ang": 1.649, "bond_order": 0.72, "charge": -0.88, "hydrogen_bonds_accepted": 1}, {"atoms": "Si2–O4", "group": "OH", "length_ang": 1.629, "bond_order": 0.77, "charge": -0.88, "hydrogen_bonds_accepted": 1}, {"atoms": "Si2–F10", "group": "F", "length_ang": 1.62, "bond_order": 0.63, "charge": -0.58, "hydrogen_bonds_accepted": 0}]}], "barrier": {"at_25_C_kJ_per_mol": {"ωB97M-V": 42.3, "PBE0-D3(BJ)": 47.1, "r²SCAN-D4": 41.0, "LC-ωPBE-D3(BJ)": 48.5, "ωB97M-V in C-PCM": 42.8}, "range_over_the_methods_kJ_per_mol": 7.5, "that_range_as_percent_of_ωB97M-V's_barrier": 18, "by_ωB97M-V_it_runs": "from the separate reactants to saddle 1", "its_parts_by_ωB97M-V_kJ_per_mol": {"energy_in_a_vacuum": -77.3, "the_continuum": 45.2, "zero_point_energy": 14.7, "thermal_enthalpy": -2.3, "minus_T_times_entropy": 61.9}, "the_same_rise_by_the_structures'_B3LYP-D4_kJ_per_mol": 38.7}, "rates": [{"celsius": 25, "barrier_by_ωB97M-V_kJ_per_mol": 42.3, "log10_of_the_rate_per_second_with_1_mol_per_L_of_etchant_with_its_parts_together": {"ωB97M-V": 5.4, "PBE0-D3(BJ)": 4.5, "r²SCAN-D4": 5.6, "LC-ωPBE-D3(BJ)": 4.3, "ωB97M-V in C-PCM": 5.3}}, {"celsius": 80, "barrier_by_ωB97M-V_kJ_per_mol": 53.9, "log10_of_the_rate_per_second_with_1_mol_per_L_of_etchant_with_its_parts_together": {"ωB97M-V": 4.9, "PBE0-D3(BJ)": 4.3, "r²SCAN-D4": 5.1, "LC-ωPBE-D3(BJ)": 4.0, "ωB97M-V in C-PCM": 4.9}}], "another_path": {"mechanism": "associative: the centre takes a new group, and the bond breaks afterwards", "points": ["the reactants' complex", "saddle 1", "intermediate 1", {"point": "saddle 4", "what": "Between the two ends of its descents, H25 moves from O4 to O14.", "unstable_mode_per_cm": "414i", "that_mode_mostly_changes": ["O4–H25", "O14–H25"], "free_energy_at_25_C_kJ_per_mol": {"ωB97M-V": 41.6, "PBE0-D3(BJ)": 45.4, "r²SCAN-D4": 38.2, "LC-ωPBE-D3(BJ)": 45.2, "ωB97M-V in C-PCM": 44.1}, "energy_without_thermal_terms_by_ωB97M-V_kJ_per_mol": -28.4, "note": "By ωB97M-V, with the thermal terms, it lies under a neighbouring minimum, and so is no barrier from that side.", "centre": "Si2", "centre's_charge": 1.83, "centre's_neighbours": [{"atoms": "Si2–O5", "group": "O(Si), which leaves", "length_ang": 1.815, "bond_order": 0.46, "charge": -1.0, "hydrogen_bonds_accepted": 1}, {"atoms": "Si2–C1", "group": "CH₃", "length_ang": 1.864, "bond_order": 0.79, "charge": -0.92, "angle_from_the_leaving_atom": 92}, {"atoms": "Si2–O3", "group": "OH", "length_ang": 1.677, "bond_order": 0.72, "charge": -0.89, "hydrogen_bonds_accepted": 0, "angle_from_the_leaving_atom": 89}, {"atoms": "Si2–O4", "group": "OH", "length_ang": 1.752, "bond_order": 0.57, "charge": -0.76, "hydrogen_bonds_accepted": 1, "angle_from_the_leaving_atom": 86}, {"atoms": "Si2–F10", "group": "F", "length_ang": 1.734, "bond_order": 0.49, "charge": -0.66, "hydrogen_bonds_accepted": 0, "angle_from_the_leaving_atom": 172}], "other_changing_bonds": [{"atoms": "O4–H25", "length_ang": 1.218, "bond_order": 0.4}, {"atoms": "O14–H25", "length_ang": 1.199, "bond_order": 0.43}], "other_imaginary_modes_counted_as_real_per_cm": ["7i"]}, {"point": "intermediate 3", "what": "an adduct", "molecules": "Si₂CH₈O₆F⁻ + Cl⁻ + 2 H₃O⁺ + H₂O", "free_energy_at_25_C_kJ_per_mol": {"ωB97M-V": 53.6, "PBE0-D3(BJ)": 54.7, "r²SCAN-D4": 50.3, "LC-ωPBE-D3(BJ)": 58.0, "ωB97M-V in C-PCM": 55.2}, "energy_without_thermal_terms_by_ωB97M-V_kJ_per_mol": -33.1, "centre": "Si2", "centre's_charge": 1.83, "centre's_neighbours": [{"atoms": "Si2–O5", "group": "O(Si), which leaves", "length_ang": 1.828, "bond_order": 0.46, "charge": -1.01, "hydrogen_bonds_accepted": 1}, {"atoms": "Si2–C1", "group": "CH₃", "length_ang": 1.868, "bond_order": 0.78, "charge": -0.93, "angle_from_the_leaving_atom": 93}, {"atoms": "Si2–O3", "group": "OH", "length_ang": 1.688, "bond_order": 0.69, "charge": -0.88, "hydrogen_bonds_accepted": 1, "angle_from_the_leaving_atom": 90}, {"atoms": "Si2–O4", "group": "OH", "length_ang": 1.714, "bond_order": 0.63, "charge": -0.83, "hydrogen_bonds_accepted": 1, "angle_from_the_leaving_atom": 86}, {"atoms": "Si2–F10", "group": "F", "length_ang": 1.748, "bond_order": 0.47, "charge": -0.67, "hydrogen_bonds_accepted": 0, "angle_from_the_leaving_atom": 173}]}, {"point": "saddle 5", "what": "Between the two ends of its descents, Si2–O5 breaks and H24 moves from O13 to O5.", "unstable_mode_per_cm": "636i", "that_mode_mostly_changes": ["O5–H24", "O13–H24"], "free_energy_at_25_C_kJ_per_mol": {"ωB97M-V": 48.4, "PBE0-D3(BJ)": 49.6, "r²SCAN-D4": 44.0, "LC-ωPBE-D3(BJ)": 53.1, "ωB97M-V in C-PCM": 45.6}, "energy_without_thermal_terms_by_ωB97M-V_kJ_per_mol": -28.9, "note": "By ωB97M-V, with the thermal terms, it lies under a neighbouring minimum, and so is no barrier from that side.", "centre": "Si2", "centre's_charge": 1.84, "centre's_neighbours": [{"atoms": "Si2–O5", "group": "OH(Si), which leaves", "length_ang": 1.936, "bond_order": 0.37, "charge": -0.93, "hydrogen_bonds_accepted": 0}, {"atoms": "Si2–C1", "group": "CH₃", "length_ang": 1.86, "bond_order": 0.79, "charge": -0.93, "angle_from_the_leaving_atom": 89}, {"atoms": "Si2–O3", "group": "OH", "length_ang": 1.677, "bond_order": 0.7, "charge": -0.88, "hydrogen_bonds_accepted": 1, "angle_from_the_leaving_atom": 87}, {"atoms": "Si2–O4", "group": "OH", "length_ang": 1.7, "bond_order": 0.65, "charge": -0.84, "hydrogen_bonds_accepted": 1, "angle_from_the_leaving_atom": 84}, {"atoms": "Si2–F10", "group": "F", "length_ang": 1.716, "bond_order": 0.51, "charge": -0.65, "hydrogen_bonds_accepted": 0, "angle_from_the_leaving_atom": 174}], "other_changing_bonds": [{"atoms": "O5–H24", "length_ang": 1.205, "bond_order": 0.42}, {"atoms": "O13–H24", "length_ang": 1.22, "bond_order": 0.41}]}, "the products' complex"], "barrier_at_25_C_kJ_per_mol": {"ωB97M-V": 53.6, "PBE0-D3(BJ)": 54.7, "r²SCAN-D4": 50.3, "LC-ωPBE-D3(BJ)": 58.0, "ωB97M-V in C-PCM": 55.2}}, "net_reaction": {"about": "That bond's reaction with the neutral reagent, between separate molecules in the continuum with no explicit water, each at 1 mol/L but for water, which is pure. Against eight measured equilibria, ωB97M-V's net reactions are 28 kJ/mol (109%) too favourable for the four in which HF replaces a borate's OH, and 6 (47%) off on average for the rest. Against the NBS tables (Wagman et al., J. Phys. Chem. Ref. Data 11, Suppl. 2, 1982), ωB97M-V in SMD hydrates a lone HF 14 kJ/mol (43%) too weakly, and a water 4 kJ/mol (16%) too strongly, which by itself makes the side with HF too high.", "smiles": "C[Si](O)(O)O[Si](O)(O)O + F >> C[Si](O)(O)F + O[Si](O)(O)O", "free_energy_at_25_C_kJ_per_mol": {"ωB97M-V": -35.1, "PBE0-D3(BJ)": -32.9, "r²SCAN-D4": -37.4, "LC-ωPBE-D3(BJ)": -32.6, "CCSD(T)": -33.5, "ωB97M-V in C-PCM": -30.2}, "energy_without_thermal_terms_by_ωB97M-V_kJ_per_mol": -24.3}, "other_saddles_or_held_points": {"about": "These are the structures' own B3LYP-D4 energies, with no thermal terms, above the reactants' complex. None is on the paths above.", "list": [{"between": ["the products' complex", "an adduct"], "is_a_saddle": true, "energy_kJ_per_mol": 50.6, "changing_bonds_ang": ["Si–O 2.21"]}, {"between": ["intermediate 3", "an adduct"], "is_a_saddle": true, "energy_kJ_per_mol": 68.3, "changing_bonds_ang": ["O–H 1.22", "O–H 1.21"]}, {"between": ["the reactants' complex", "intermediate 3"], "is_a_saddle": true, "energy_kJ_per_mol": 73.3, "changing_bonds_ang": ["Si–F 2.13", "F–H 1.31", "O–H 1.08"]}]}, "starts_in_the_search": 10585, "series": ["Si–OSi(OH)₃, with OH or CH₃ on the centre, in which what changes is the number of CH₃ groups on the centre", "Si(CH₃)(OH)₂–OSi(OH)₃ with each etchant"], "structures_ang": {"the separate cluster": ["C 2.202 -0.424 -1.219", "Si 0.747 -0.861 -0.187", "O -0.533 -1.465 -1.049", "O 1.252 -1.930 0.954", "O 0.080 0.462 0.525", "Si -1.331 1.271 0.646", "O -1.255 2.757 -0.022", "O -1.730 1.491 2.215", "O -2.477 0.441 -0.173", "H 3.002 0.012 -0.599", "H 1.919 0.311 -1.988", "H 2.605 -1.317 -1.722", "H -0.440 -2.293 -1.544", "H 0.608 -2.295 1.581", "H -0.762 3.458 0.430", "H -1.741 0.724 2.807", "H -2.147 -0.343 -0.656"], "the reactants' complex": ["C 0.270 -2.362 2.642", "Si 0.637 -1.326 1.173", "O 1.980 -1.867 0.409", "O 0.949 0.262 1.569", "O -0.645 -1.330 0.144", "Si -1.334 -0.832 -1.233", "O -2.697 0.032 -0.905", "O -1.638 -2.192 -2.077", "O -0.359 0.148 -2.102", "F -1.069 1.693 2.500", "Cl -0.036 3.210 -1.572", "O 2.392 -0.205 -1.822", "O 2.157 1.741 -0.167", "O -2.202 2.366 0.513", "H 0.044 -3.397 2.341", "H 1.129 -2.377 3.331", "H -0.601 -1.961 3.184", "H 2.260 -1.404 -0.410", "H 0.216 0.795 1.969", "H -3.454 -0.426 -0.507", "H -2.060 -2.124 -2.947", "H -0.337 1.125 -1.949", "H -1.576 1.995 1.626", "H 1.697 1.204 0.577", "H 1.479 -0.168 -2.189", "H 3.003 -0.254 -2.574", "H 2.397 1.041 -0.876", "H 1.439 2.316 -0.594", "H -2.512 1.551 0.050", "H -1.530 2.748 -0.105"], "saddle 1": ["C 2.398 0.397 1.656", "Si 0.717 -0.276 1.317", "O 1.182 -1.583 0.177", "O -0.055 -1.346 2.297", "O -0.212 0.604 0.304", "Si -1.520 0.750 -0.644", "O -2.249 2.122 -0.105", "O -2.551 -0.496 -0.433", "O -1.098 0.972 -2.198", "F 0.056 1.139 2.859", "Cl -1.078 -3.162 -1.024", "O 0.008 -1.259 -3.294", "O 2.337 -0.849 -1.944", "O -1.409 2.887 2.293", "H 3.125 0.031 0.916", "H 2.388 1.496 1.633", "H 2.735 0.080 2.655", "H 1.722 -1.301 -0.669", "H -0.488 -0.950 3.068", "H -3.060 2.455 -0.517", "H -2.208 -1.403 -0.626", "H -0.718 0.201 -2.691", "H -1.809 2.677 1.399", "H 1.601 -1.000 -2.589", "H 0.445 -2.187 -0.154", "H -0.131 -1.512 -4.220", "H -0.371 -1.988 -2.749", "H 3.064 -1.424 -2.230", "H -0.678 2.002 2.584", "H -2.144 2.923 2.930"], "intermediate 1": ["C -1.973 -1.763 -0.957", "Si -0.236 -1.574 -0.332", "O 0.369 -1.601 -2.239", "O 0.779 -2.873 -0.125", "O 0.421 -0.065 -0.296", "Si 1.294 1.141 0.298", "O 0.344 2.471 0.079", "O 1.758 0.992 1.846", "O 2.658 1.194 -0.618", "F -0.658 -1.539 1.364", "Cl -0.167 1.859 4.076", "O -2.050 0.414 2.320", "O 2.830 -0.746 -2.564", "O -2.336 1.918 0.323", "H -2.042 -2.584 -1.687", "H -2.687 -1.957 -0.144", "H -2.277 -0.839 -1.474", "H 0.268 -2.452 -2.695", "H 0.813 -3.212 0.783", "H 0.635 3.324 0.436", "H 1.144 1.268 2.576", "H 3.413 1.732 -0.334", "H -1.539 -0.377 1.981", "H 1.321 -1.298 -2.397", "H -2.216 1.047 1.498", "H -1.427 0.912 2.959", "H 2.877 0.000 -1.921", "H 2.968 -0.342 -3.435", "H -2.869 2.706 0.513", "H -1.417 2.242 0.167"], "saddle 2": ["C 1.157 0.160 -2.508", "Si -0.266 0.631 -1.406", "O -1.852 0.239 -1.755", "O 0.116 1.425 0.117", "O -0.159 -0.929 -0.437", "Si -1.369 -1.856 0.204", "O -2.199 -0.970 1.303", "O -0.701 -3.196 0.853", "O -2.398 -2.411 -0.933", "F -0.439 2.212 -2.033", "Cl 1.521 -2.317 2.929", "O 0.313 3.963 0.407", "O 2.093 -1.702 0.076", "O -0.033 0.357 2.467", "H 2.107 0.352 -1.981", "H 1.165 0.753 -3.433", "H 1.134 -0.909 -2.764", "H -2.349 0.928 -2.220", "H 0.170 2.444 0.206", "H -1.640 -0.418 1.891", "H -0.075 -3.070 1.602", "H -2.647 -1.714 -1.567", "H -0.347 4.455 -0.109", "H 1.061 -1.326 -0.199", "H 0.127 0.973 1.028", "H 0.157 4.225 1.329", "H 2.741 -0.987 -0.058", "H 2.063 -1.901 1.067", "H 0.005 0.992 3.199", "H 0.545 -0.403 2.722"], "intermediate 2": ["C 1.032 0.099 -2.538", "Si -0.284 0.750 -1.408", "O -1.890 0.377 -1.588", "O 0.218 1.472 0.093", "O -0.217 -0.906 -0.372", "Si -1.481 -1.782 0.305", "O -2.244 -0.810 1.367", "O -0.848 -3.121 0.971", "O -2.514 -2.306 -0.834", "F -0.410 2.296 -2.060", "Cl 1.270 -2.301 3.103", "O 0.626 3.940 0.491", "O 2.135 -1.654 0.196", "O -0.002 0.450 2.433", "H 2.009 0.129 -2.029", "H 1.104 0.706 -3.451", "H 0.836 -0.947 -2.815", "H -2.436 1.063 -1.999", "H 0.368 2.491 0.196", "H -1.652 -0.255 1.922", "H -0.212 -2.992 1.718", "H -2.792 -1.607 -1.452", "H 1.452 4.245 0.081", "H 0.747 -1.243 -0.183", "H 0.201 1.021 1.011", "H -0.066 4.511 0.118", "H 2.050 -1.930 1.142", "H 2.411 -2.452 -0.283", "H 0.080 1.104 3.145", "H 0.511 -0.348 2.722"], "saddle 3": ["C 1.049 0.160 -2.574", "Si -0.160 0.796 -1.322", "O -1.790 0.452 -1.398", "O 0.448 1.391 0.152", "O -0.145 -0.965 -0.359", "Si -1.462 -1.768 0.271", "O -2.351 -2.475 -0.892", "O -2.304 -0.710 1.209", "O -0.938 -2.975 1.216", "F -0.305 2.347 -1.969", "Cl 1.266 -1.974 3.207", "O 1.167 3.905 0.350", "O 2.202 -1.746 0.249", "O -0.109 0.619 2.370", "H 1.946 0.800 -2.569", "H 0.597 0.248 -3.576", "H 1.357 -0.882 -2.422", "H -2.350 1.147 -1.773", "H 0.691 2.368 0.201", "H -2.675 -1.903 -1.604", "H -2.720 0.029 0.734", "H -0.277 -2.763 1.920", "H 0.451 4.535 0.171", "H 0.799 -1.321 -0.156", "H 0.210 0.969 1.278", "H 1.460 4.112 1.252", "H 2.104 -1.904 1.219", "H 2.442 -2.607 -0.130", "H -1.030 0.286 2.273", "H 0.427 -0.173 2.672"], "the products' complex": ["C 0.136 3.387 -1.229", "Si 0.440 1.692 -1.845", "O -0.911 0.758 -1.995", "O 1.456 0.892 -0.854", "O -0.633 -2.670 -0.881", "Si -1.554 -2.128 0.351", "O -3.031 -2.824 0.256", "O -1.799 -0.510 0.229", "O -0.935 -2.470 1.823", "F 1.106 1.759 -3.321", "Cl 2.096 -1.874 2.316", "O -1.062 1.244 2.135", "O 1.910 -1.693 -0.797", "O 1.396 0.990 1.760", "H -0.309 3.345 -0.223", "H -0.559 3.923 -1.895", "H 1.077 3.957 -1.174", "H -1.609 1.006 -2.621", "H 1.651 -0.089 -0.946", "H -3.103 -3.782 0.383", "H -1.553 -0.063 -0.618", "H 0.016 -2.281 2.004", "H -1.428 0.588 1.485", "H 0.308 -2.369 -0.933", "H 0.366 1.104 1.980", "H -1.357 0.947 3.011", "H 2.136 -1.836 0.155", "H 2.633 -2.085 -1.312", "H 1.466 1.037 0.753", "H 1.650 0.043 2.004"], "saddle 4": ["C 0.909 0.763 -2.565", "Si -0.322 1.458 -1.351", "O -1.984 1.314 -1.528", "O 0.266 2.228 0.109", "O -0.328 -0.073 -0.376", "Si -1.536 -0.934 0.287", "O -0.960 -1.970 1.408", "O -2.275 -1.809 -0.877", "O -2.579 0.080 1.082", "F -0.339 3.042 -2.058", "Cl 1.076 -0.630 3.431", "O 2.553 -2.983 -0.231", "O 1.973 -0.622 0.546", "O -0.594 1.678 2.297", "H 1.861 0.555 -2.050", "H 1.114 1.438 -3.408", "H 0.544 -0.200 -2.957", "H -2.403 2.064 -1.974", "H 0.388 3.189 0.034", "H -0.391 -1.628 2.134", "H -3.005 -2.397 -0.630", "H -2.985 0.750 0.505", "H 3.484 -3.223 -0.093", "H 1.054 -0.401 0.118", "H -0.132 1.943 1.223", "H 2.044 -3.650 0.259", "H 1.816 -0.629 1.540", "H 2.228 -1.579 0.260", "H -1.456 1.233 2.116", "H -0.021 0.992 2.745"], "intermediate 3": ["C 0.348 1.613 -2.325", "Si -0.455 1.977 -0.678", "O -2.133 2.085 -0.538", "O 0.513 2.173 0.723", "O -0.542 0.207 -0.232", "Si -1.641 -0.811 0.391", "O -3.156 -0.217 0.291", "O -1.158 -0.988 1.973", "O -1.662 -2.267 -0.339", "F -0.363 3.710 -0.895", "Cl 3.365 -0.755 1.878", "O 0.840 -3.423 -0.787", "O 1.715 -0.982 -0.582", "O 0.805 0.590 2.623", "H 1.427 1.441 -2.176", "H 0.240 2.449 -3.031", "H -0.065 0.701 -2.782", "H -2.480 2.982 -0.651", "H 0.785 3.087 0.893", "H -3.117 0.729 0.009", "H -1.603 -1.615 2.563", "H -0.818 -2.761 -0.450", "H 1.191 -4.047 -0.130", "H 0.832 -0.466 -0.434", "H 0.691 1.287 1.834", "H 0.944 -3.861 -1.648", "H 2.287 -0.902 0.257", "H 1.470 -1.962 -0.693", "H 1.678 0.108 2.447", "H 0.062 -0.081 2.490"], "saddle 5": ["C 0.119 1.632 -2.422", "Si -0.384 2.042 -0.679", "O -1.998 2.086 -0.224", "O 0.779 2.105 0.559", "O -0.434 0.149 -0.273", "Si -1.591 -0.858 0.311", "O -3.089 -0.340 -0.055", "O -1.300 -0.824 1.945", "O -1.478 -2.364 -0.276", "F -0.317 3.747 -0.857", "Cl 3.163 -0.989 2.226", "O 0.971 -3.456 -0.817", "O 1.744 -0.893 -0.490", "O 0.744 0.653 2.628", "H 1.066 1.069 -2.425", "H 0.246 2.530 -3.043", "H -0.640 0.983 -2.887", "H -2.392 2.970 -0.243", "H 1.124 2.997 0.724", "H -3.088 0.640 -0.141", "H -1.787 -1.400 2.554", "H -0.608 -2.813 -0.401", "H 1.370 -4.082 -0.190", "H 0.658 -0.349 -0.374", "H 0.766 1.283 1.801", "H 1.022 -3.890 -1.684", "H 2.227 -0.896 0.384", "H 1.574 -1.850 -0.697", "H 1.582 0.072 2.560", "H -0.050 0.045 2.486"]}, "run_times": ["search by a learned potential (OrbMol-v2) plus a model of solvation (30 atoms): 623 s on 32 vCPUs (Intel Xeon).", "convergence of saddles, with the descents to their ends, by B3LYP-D4 in C-PCM water, in PySCF, 8 runs (30 atoms): 842 to 1,470 s each on 16 vCPUs (AMD EPYC, Intel Xeon).", "relaxation of the lowest candidates by B3LYP-D4 in C-PCM water, in PySCF, 5 runs (30 atoms): 528 to 873 s each on 16 vCPUs (AMD EPYC, Intel Xeon).", "vibrations by B3LYP-D4 in C-PCM water, in PySCF, 10 runs (30 atoms): 767 to 1,671 s each on 32 vCPUs (AMD EPYC, Intel Xeon).", "def2-TZVPD single points in PySCF, in four functionals in SMD water, and in ωB97M-V also in C-PCM and a vacuum, 11 runs (30 atoms): 758 to 1,073 s each on 8 vCPUs (AMD EPYC, Intel Xeon).", "search by a learned potential (OrbMol-v2) plus a model of solvation, 2 runs (13 to 17 atoms): 170 to 255 s each on 16 vCPUs (Intel Xeon).", "relaxation of the lowest candidates by B3LYP-D4 in C-PCM water, in PySCF (17 atoms): 182 s on 8 vCPUs (AMD EPYC).", "vibrations by B3LYP-D4 in C-PCM water, in PySCF (17 atoms): 207 s on 16 vCPUs (AMD EPYC).", "relaxation of the lowest candidates by B3LYP-D4 in C-PCM water, in PySCF, 4 runs (2 to 13 atoms): 12 to 258 s each on 4 vCPUs (AMD EPYC).", "vibrations by B3LYP-D4 in C-PCM water, in PySCF, 4 runs (2 to 13 atoms): 7 to 166 s each on 4 vCPUs (AMD EPYC, Intel Xeon).", "search by a learned potential (OrbMol-v2) plus a model of solvation, 3 runs (2 to 10 atoms): 11 to 208 s each on 4 vCPUs (AMD EPYC).", "def2-TZVPD single points in PySCF, in four functionals in SMD water, and in ωB97M-V also in C-PCM and a vacuum, 5 runs (2 to 17 atoms): 11 to 350 s each on 4 vCPUs (AMD EPYC, Intel Xeon)."]}